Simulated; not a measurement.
{"formula": "Sr5Mg24", "space_group": "I-43m", "property": "relaxed structure and formation energy", "method": {"name": "r²SCAN", "program": "dft", "known_error": "On alloys and other crystals with few anions or none in our tests, it missed measured formation enthalpies by 0.05 eV per atom and volumes by 1.5% on average. Its competing phases and elements may have used any of our builds. Put on one zero, their energies agreed within 0.13 meV per atom in nine of ten, but about one magnetic run in fifty ended in another state."}, "notes": ["A learned potential took the relaxation's first steps, and DFT finished it. No distortion of lower symmetry was looked for, except any that an order of spins or orbitals brings, so the crystal may be unstable against one.", "The hull is built from a list of measured and predicted phases of these elements, in the same method. Most of those were relaxed by a learned potential and then loosely by DFT, which in a few left the potential's cell as it was.", "The states at the Fermi level are averaged over about 0.1 eV.", "A label such as Sr1 counts that element's sites, in the structure's order.", "The formation energy is relative to fcc Sr (ferromagnetic in r²SCAN, unlike the real metal; the moments lower that metal by about 8 meV per Sr atom) and hcp Mg.", "Our list of phases has no other structure of this formula, so none was compared."], "structure": {"cell": {"a": 11.659}, "sites": [["Sr", "2a", 0, 0, 0], ["Sr", "8c", 0.1864, 0.1864, 0.1864], ["Mg", "24g", 0.0917, 0.0917, 0.7151], ["Mg", "24g", 0.1405, 0.1405, 0.4695]], "relaxed_in": "r²SCAN", "before_relaxation": {"source": "a calculated one from the Alexandria database", "space_group": "I-43m", "cell": {"a": 11.678}, "sites": [["Sr", "2a", 0, 0, 0], ["Sr", "8c", 0.1872, 0.1872, 0.1872], ["Mg", "24g", 0.0914, 0.0914, 0.7156], ["Mg", "24g", 0.1408, 0.1408, 0.4697]]}}, "values": {"formation_energy_eV_per_atom": -0.002, "energy_above_hull_meV_per_atom": 70, "cohesive_energy_eV_per_atom": 1.73, "band_gap_eV": 0.0, "states_at_fermi_level_per_eV_per_atom": 0.67, "unenhanced_sommerfeld_coefficient_mJ_per_K2_per_mol_of_atoms": 1.57, "density_g_per_cm3": 2.14, "volume_Å3_per_atom": 27.32, "magnetic_order": "none", "dimensions_of_bonding": 3, "is_polar": false, "nearest_neighbours_Å": {"Mg–Mg": 2.97, "Sr–Mg": 3.39}, "neighbours": {"Sr1": "12 Mg at 3.65 Å and 4 Sr at 3.76 Å", "Sr2": "15 Mg at 3.39 to 3.81 Å and 1 Sr at 3.76 Å", "Mg1": "8 Mg at 2.97 to 3.51 Å and 4 Sr (2 at 3.61, 1 at 3.65 and 1 at 3.67 Å) [distorted icosahedron]", "Mg2": "11 Mg at 2.97 to 3.51 Å and 2 Sr at 3.39 and 3.81 Å"}, "lowest_mixture_of_other_formulas": [{"formula": "Sr6Mg23", "space_group": "Fm-3m", "share_of_atoms": 0.661, "formation_energy_eV_per_atom": -0.082, "structure_is_from": "the Materials Project"}, {"formula": "Sr2Mg17", "space_group": "P6_3/mmc", "share_of_atoms": 0.339, "formation_energy_eV_per_atom": -0.053, "structure_is_from": "the Materials Project"}], "energy_above_that_mixture_meV_per_atom": 70}, "notes_on_the_results": {"notes": ["No moments survive from a start with parallel spins."]}, "run_times": {"relaxation_and_ground_state": ["The learned potential PET-MAD, first guess at the structure, which DFT may not use (29 atoms): 8 s on 4 vCPUs (AMD EPYC).", "r²SCAN single point, 2 runs (29 atoms): 22 s (4×4×4 k-mesh, light settings) and 57 s (3×3×3 k-mesh, spin-polarised) on 4 vCPUs (Intel Xeon).", "r²SCAN single point, 2 runs (29 atoms): 18 s (5×5×5 k-mesh) and 28 s (4×4×4 k-mesh, spin-polarised, light settings) on 16 vCPUs (Intel Xeon).", "r²SCAN relaxation (29 atoms, 4×4×4 k-mesh, 4 steps): 23 s on 16 vCPUs (Intel Xeon).", "r²SCAN single point with band energies (29 atoms, 4×4×4 k-mesh, bands at 32 k-points): 32 s on 16 vCPUs (Intel Xeon).", "Together these used 33 vCPU-minutes."]}}